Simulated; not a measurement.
{"film": "amorphous In–Ga oxide (In:Ga = 1:5)", "defect": "an oxygen vacancy", "method": "Plane-wave PAW DFT in VASP 6.6.1, with the potentials In_d, Ga_d_GW, Zn, O and H, at 450 eV, in a periodic amorphous cell of about 72 metal atoms, made self-consistent at the one k-point (¼, ¼, ¼). Each run begins with a rough one in PBEsol, which in a charged cell gives a BRMIX warning, as it starts from neutral atoms. Every run is a single point at a structure that r²SCAN relaxed in our DFT code, in a cell that a learned potential had quenched. A defect's structure is a minimum from a search about one site. It needn't be the lowest there, nor its charge the stable one. The cell has one defect for about 100 O, and a uniform background cancels any charge. Its O are matched to the perfect film's by the least movement, which also names any vacant site, and a distance from the defect is from the nearest of that site and its H. r²SCAN and LAK are meta-GGAs, and HSE06 is a screened hybrid. A hyperfine coupling, as ESR or ENDOR sees it, is between the cell's one unpaired electron and a nucleus, with the atoms at rest, scalar relativity and no spin–orbit coupling. It has an isotropic (Fermi contact) part and a dipolar one, and its principal values include both. The core's polarisation is included for O, and left out for the metals. The nuclear g-factors are 5.586 for ¹H, −0.758 for ¹⁷O, 1.231 for ¹¹⁵In, 1.344 for ⁶⁹Ga and 0.350 for ⁶⁷Zn, from PySCF's table. An atom's spin is that within its own sphere, so the atoms' spins add up to less than one, and H's small sphere holds only about 37% of a neutral H atom's. The spread is the share of the atoms over which the spin lies, by the participation ratio of their spins' sizes. The pattern's standard deviation is that in field of all the ESR lines together, resolved splittings included, from the couplings of all the cell's In, Ga and H, taken as those isotopes, over all directions, at a g of 2 and in a much greater field. It isn't one line's width, and where one nucleus gives most of it, ESR may see separate lines. In, Ga and Zn count as bonded to O within 2.65, 2.35 and 2.5 Å, and to H within 2.45, 2.2 and 2.25, and H to O within 1.3.", "film's_making": "The film is modelled by 8 cubic, periodic and stoichiometric cells of 180 atoms, with no surface and no hydrogen of their own. A learned potential cooled each from a melt, at 10 K/ps from 1,900 to 700 K, at no pressure. r²SCAN relaxed the cells to zero pressure, though a cube keeps a shear stress of about 1 GPa, and aged them: it put a vacancy (neutral, and +2) or a proton at each O, or a hydride beside each metal atom, relaxed, undid that and relaxed again, and kept any form that was over 0.04 eV lower with no O–O or metal–metal bond. A wider search can still find lower ones. A sputtered or ALD film isn't made so, and its structure may differ.", "known_errors": "Such a form is almost never the stable one, and many sites have none. Of about 2,100, 99% lay over the mean of the two neighbouring charges in HSE06, and a neutral H atom by 1.7 to 3.2 eV. In eight small radicals in r²SCAN, each element's largest principal values were on average within 3% of those of PySCF with all electrons. In another, whose spin lies in a p orbital of O, r²SCAN's isotropic part there was 50% too large, and HSE06's 4%. At a Zn with spin in its d shell, the core's term that is left out can exceed the isotropic coupling. In six defects' cells in r²SCAN, four k-points moved the largest isotropic coupling by at most 3%, though in three the gap closed, so a larger cell, which wasn't tried, might not hold the electron so. LAK's and HSE06's values are at r²SCAN's structure, and would differ at their own. No second code has repeated a film.", "lab_check": "Against the largest principal values at ten nuclei, of interstitial Zn in ZnSe, H in CaF₂, muonium in MgO and the radicals ZnH, GaO and InO, HSE06's median miss was 5%, with eight within 30%, which passes our bars of 15% and three quarters. r²SCAN's was 5%, and LAK's 6%. But the only Ga and In among them, in GaO and InO, were 46 and 68% too small in HSE06, 30 and 44% in r²SCAN, and 10 and 12% in LAK. We found no measured coupling of a vacancy, or in a film.", "series": "Hyperfine couplings: oxygen vacancies in amorphous In–Ga oxide (In:Ga = 1:5)", "cell": {"name": "cell 4, site 106", "atoms_with_no_defect": "In12 Ga60 O108", "side_Å": 13.06, "film's_density_g/cm³": 5.5}, "charge": "+1", "metals_about_the_vacant_site_in_the_perfect_film": "Ga4", "atoms_within_4_Å_of_the_defect_or_described_below,_by_their_numbers_in_this_cell,_xyz_in_Å": "the vacant site: 0.00 0.00 0.00; Ga 34: -0.33 1.18 1.41; Ga 62: -0.33 -2.10 -0.12; Ga 22: -0.19 0.43 -2.33; O 77: -0.35 -1.46 -1.85; O 96: 1.46 1.07 -1.57; Ga 46: 2.30 0.69 0.09; O 86: -1.97 -1.62 0.72; O 157: 1.03 2.29 0.94; O 132: 2.45 -1.17 -0.31; O 82: -0.37 -0.03 2.89; O 172: 0.82 -2.44 1.37; O 159: 2.33 0.14 1.90; Ga 19: -1.80 -1.07 2.46; O 115: -2.02 0.69 -2.52; O 122: -1.82 2.11 2.13; Ga 59: 2.56 -1.72 1.67; O 120: -1.85 2.99 -0.55; O 152: -0.39 2.55 -2.78; O 99: -0.36 -3.90 -0.47; In 4: 0.64 4.22 1.70; In 8: -4.09 -2.11 0.23; Ga 40: 0.93 -0.45 4.16", "electrons": "one more than O²⁻, OH⁻, H⁻ and H₂ need", "spin's_spread": {"r²SCAN": 0.028, "LAK": 0.028, "HSE06": 0.025}, "atom_with_the_most_spin_in_its_sphere": {"r²SCAN": "Ga 34", "LAK": "Ga 34", "HSE06": "Ga 34"}, "nuclei,_which_are_any_H_and_the_atoms_with_the_most_spin_or_contact_density": [{"nucleus": "⁶⁹Ga of atom 34", "neighbours": "O at 1.82, 1.89 and 1.91 Å; nearest metal Ga at 2.89 Å", "from_the_defect_Å": 1.87, "in_the_perfect_film": "O at 1.79, 1.86, 1.89 and 1.91 Å; nearest metal Ga at 2.93 Å", "moved_from_there_Å": 0.13, "spin_in_s,_p_and_d": {"r²SCAN": "0.127 0.112 0.009", "LAK": "0.131 0.111 0.007", "HSE06": "0.131 0.113 0.011"}, "isotropic_coupling_MHz": {"r²SCAN": 2501, "LAK": 2595, "HSE06": 2535}, "principal_values_MHz": {"r²SCAN": [2428, 2431, 2644], "LAK": [2517, 2520, 2747], "HSE06": [2460, 2463, 2682]}}, {"nucleus": "¹⁷O of atom 157", "neighbours_(and_how_many_O_each_metal_has)": "Ga at 1.82 Å (3 O), In at 2.11 Å (5 O), Ga at 2.21 Å (5 O)", "from_the_defect_Å": 2.68, "in_the_perfect_film": "Ga at 1.79 Å (4 O), In at 2.06 Å (5 O)", "moved_from_there_Å": 0.08, "spin_in_s,_p_and_d": {"r²SCAN": "0.007 0.069 0.000", "LAK": "0.007 0.073 0.000", "HSE06": "0.008 0.068 0.000"}, "isotropic_coupling_MHz": {"r²SCAN": -67.6, "LAK": -68.4, "HSE06": -67.8}, "principal_values_MHz": {"r²SCAN": [-53.0, -53.7, -96.1], "LAK": [-54.3, -55.0, -96.0], "HSE06": [-53.2, -53.8, -96.4]}}, {"nucleus": "¹⁷O of atom 82", "neighbours_(and_how_many_O_each_metal_has)": "Ga at 1.82 Å (4 O), Ga at 1.87 Å (4 O), Ga at 1.91 Å (3 O)", "from_the_defect_Å": 2.91, "in_the_perfect_film": "Ga at 1.83 Å (4 O), Ga at 1.87 Å (4 O), Ga at 1.89 Å (4 O)", "moved_from_there_Å": 0.03, "spin_in_s,_p_and_d": {"r²SCAN": "0.009 0.045 0.000", "LAK": "0.009 0.047 0.000", "HSE06": "0.009 0.044 0.000"}, "isotropic_coupling_MHz": {"r²SCAN": -82, "LAK": -82, "HSE06": -84}, "principal_values_MHz": {"r²SCAN": [-72, -72, -101], "LAK": [-73, -73, -100], "HSE06": [-74, -75, -103]}}, {"nucleus": "¹¹⁵In of atom 4", "neighbours": "O at 2.08, 2.11, 2.15, 2.19 and 2.44 Å; nearest metal Ga at 3.15 Å", "from_the_defect_Å": 4.59, "in_the_perfect_film": "O at 2.06, 2.10, 2.18, 2.18 and 2.41 Å; nearest metal Ga at 3.15 Å", "moved_from_there_Å": 0.04, "spin_in_s,_p_and_d": {"r²SCAN": "0.008 0.003 0.001", "LAK": "0.007 0.003 0.001", "HSE06": "0.008 0.003 0.001"}, "isotropic_coupling_MHz": {"r²SCAN": 253, "LAK": 206, "HSE06": 223}, "principal_values_MHz": {"r²SCAN": [249, 249, 261], "LAK": [202, 202, 215], "HSE06": [219, 219, 232]}}, {"nucleus": "⁶⁹Ga of atom 40", "neighbours": "O at 1.81, 1.85, 1.87 and 1.89 Å; nearest metal Ga at 3.10 Å", "from_the_defect_Å": 4.29, "in_the_perfect_film": "O at 1.82, 1.85, 1.87 and 1.89 Å; nearest metal Ga at 3.13 Å", "moved_from_there_Å": 0.04, "spin_in_s,_p_and_d": {"r²SCAN": "0.005 0.004 0.001", "LAK": "0.005 0.004 0.001", "HSE06": "0.005 0.004 0.001"}, "isotropic_coupling_MHz": {"r²SCAN": 101, "LAK": 92, "HSE06": 90}, "principal_values_MHz": {"r²SCAN": [97, 98, 107], "LAK": [88, 89, 98], "HSE06": [87, 87, 97]}}, {"nucleus": "¹¹⁵In of atom 8", "neighbours": "O at 2.09, 2.10, 2.15, 2.23 and 2.47 Å; nearest metal Ga at 3.27 Å", "from_the_defect_Å": 4.6, "in_the_perfect_film": "O at 2.10, 2.11, 2.13, 2.19 and 2.40 Å; nearest metal Ga at 3.33 Å", "moved_from_there_Å": 0.09, "spin_in_s,_p_and_d": {"r²SCAN": "0.003 0.002 0.000", "LAK": "0.003 0.002 0.000", "HSE06": "0.003 0.002 0.000"}, "isotropic_coupling_MHz": {"r²SCAN": 106, "LAK": 83, "HSE06": 90}, "principal_values_MHz": {"r²SCAN": [104, 104, 111], "LAK": [81, 81, 88], "HSE06": [88, 88, 95]}}], "ESR_pattern's_standard_deviation_mT": {"whole": {"r²SCAN": 104.1, "LAK": 106.3, "HSE06": 104.5}, "without_the_nucleus_that_adds_most": {"r²SCAN": 29.0, "LAK": 23.5, "HSE06": 25.4}}, "run_times": ["r²SCAN single point with spin, and hyperfine couplings, in VASP (179 atoms): 1,864 s on 16 vCPUs (Intel Xeon).", "LAK single point with spin, and hyperfine couplings, in VASP (179 atoms): 2,466 s on 16 vCPUs (Intel Xeon).", "HSE06 single point with spin, and hyperfine couplings, in VASP (179 atoms): 2,918 s on 32 vCPUs (Intel Xeon)."]}